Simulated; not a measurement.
{"formula": "Ba(N3)Cl", "space_group": "P2_1/m", "property": "Seebeck coefficient against doping and temperature", "of": {"carriers": "holes"}, "method": {"name": "Boltzmann equation at a constant relaxation time, on HSE06's bands with spin–orbit coupling, as our own script fitted them to its levels and r²SCAN's", "program": "The DFT code and BoltzTraP2 26.3.1", "known_error": "In our only tests with gaps over 1 eV in r²SCAN, on three oxides and TiCoSb, whose gaps reach 2.2 eV, it fell short of all 14 measured coefficients, typically by a third."}, "notes": ["BoltzTraP2 interpolated the bands from 161 k-points that symmetry leaves distinct, and misses further points near the edges by about 1 meV.", "Each mass is that of one parabolic band with as many holes and the same conductivity or Seebeck coefficient.", "The values without an axis are for grains of all orientations side by side. In so low a symmetry the axes are the conductivity's principal ones, which are found anew at each doping and temperature.", "While one sign of carrier conducts, the coefficient depends on how the relaxation time changes with energy, and not on its length. The second set of values has scattering in proportion to the density of states, which in doped crystals missed measurements by more, nearly always falling short, and sometimes had the wrong sign.", "Doping only moves the Fermi level in the static crystal's bands, which is crude at 10²¹ per cm³. Phonon drag and polarons are left out, and whether the crystal can be so doped or so heated isn't calculated.", "The remaining notes are on the crystal's structure and ground state.", "r²SCAN makes azides too stable beside N₂. So an azide can seem stable though the real one would release energy by giving off N₂.", "The gap in r²SCAN is typically 20 to 30% too narrow, by our tests."], "caution": "Some of these results are doubtful; see the notes after them.", "structure": {"cell": {"a": 5.6, "b": 4.519, "c": 7.838, "beta": 101.45}, "sites": [["Ba", "2e", 0.1842, 0.25, 0.2625], ["N", "2e", 0.1388, 0.25, 0.8788], ["N", "2e", 0.3457, 0.25, 0.8669], ["N", "2e", 0.5507, 0.25, 0.8572], ["Cl", "2e", 0.7373, 0.25, 0.4467]], "relaxed_in": "r²SCAN", "starting_structure": "a calculated one from the Materials Project"}, "values": {"net_doping_per_cm3": [1e+18, 1e+19, 1e+20, 1e+21], "seebeck_coefficient_microvolt_per_K": {"300 K": [781, 582, 384, 192], "600 K": [834, 636, 437, 238], "900 K": [855, 656, 458, 258]}, "seebeck_coefficient_with_scattering_by_density_of_states_microvolt_per_K": {"300 K": [741, 543, 346, 162], "600 K": [818, 620, 422, 227], "900 K": [860, 662, 464, 267]}, "seebeck_coefficient_by_axis_microvolt_per_K": {"best conducting": {"300 K": [779, 581, 383, 191], "600 K": [833, 634, 436, 237], "900 K": [853, 654, 456, 256]}, "second": {"300 K": [813, 615, 416, 217], "600 K": [846, 647, 449, 247], "900 K": [861, 663, 464, 263]}, "third": {"300 K": [729, 531, 333, 138], "600 K": [810, 611, 413, 220], "900 K": [848, 650, 452, 255]}}, "conductivity_over_relaxation_time_1e18_per_ohm_m_s": {"300 K": [0.0037, 0.037, 0.36, 3.6], "600 K": [0.003, 0.03, 0.3, 2.9], "900 K": [0.0024, 0.024, 0.24, 2.3]}, "conductivity_over_relaxation_time_by_axis_1e18_per_ohm_m_s": {"best conducting": {"300 K": [0.0074, 0.074, 0.74, 7.2], "600 K": [0.0061, 0.061, 0.61, 5.9], "900 K": [0.0049, 0.049, 0.49, 4.7]}, "second": {"300 K": [0.0023, 0.023, 0.23, 2.5], "600 K": [0.0023, 0.023, 0.23, 2.2], "900 K": [0.0019, 0.019, 0.19, 1.8]}, "third": {"300 K": [0.0013, 0.012, 0.12, 0.97], "600 K": [0.00075, 0.0075, 0.074, 0.67], "900 K": [0.00056, 0.0056, 0.056, 0.53]}}, "fermi_level_below_the_valence_band_top_eV": {"300 K": [-0.17, -0.11, -0.05, 0.02], "600 K": [-0.4, -0.28, -0.16, -0.03], "900 K": [-0.64, -0.46, -0.28, -0.1]}, "conductivity_mass_in_electron_masses": {"300 K": [7.7, 7.7, 7.7, 7.9], "600 K": [9.3, 9.3, 9.3, 9.6], "900 K": [12, 12, 12, 12]}, "seebeck_mass_in_electron_masses": {"300 K": [9.2, 9.2, 9.2, 9.0], "600 K": [7.0, 7.0, 7.0, 6.6], "900 K": [5.5, 5.5, 5.4, 5.2]}, "highest_power_factor_over_relaxation_time_1e10_W_per_m_K2_s": {"300 K": 13, "600 K": 17, "900 K": 16}, "doping_at_that_power_factor_per_cm3": {"300 K": 1e+21, "600 K": 1e+21, "900 K": 1e+21}, "seebeck_coefficient_at_that_power_factor_microvolt_per_K": {"300 K": 192, "600 K": 238, "900 K": 258}, "gap_of_these_bands_eV": 5.35}, "ground_state": {"method": "r²SCAN", "program": "dft", "energy_above_hull_meV_per_atom": 20, "magnetic_order": "none"}, "notes_on_the_results": {"notes": ["The holes are so heavy that they may hop rather than move in bands, which the calculation assumes.", "The bands are r²SCAN's, corrected by a fit to HSE06's own levels at 59 k-points. Near the edges the fit misses a point that is left out of it by about 2 meV, on average.", "The bands have a gap of 5.35 eV, against a gap of 4.52 eV in r²SCAN with spin–orbit coupling.", "Within 0.3 eV of their top, the valence bands have maxima at the zone-boundary point k = (0.5, 0, 0) (one valley), at the zone-boundary point k = (0.5, 0, 0) (one valley, 0.06 eV lower) and at the zone-boundary point k = (0.5, 0.5, 0) (one valley, 0.13 eV lower). Here k is in the reciprocal axes of the conventional cell. Valleys with a barrier of under 15 meV between them count as one.", "The highest power factor is sought among the dopings of 10¹⁷ to 10²¹ per cm³ that give the coefficient the carriers' own sign, and leave the Fermi level within 0.5 eV of the gap. At 300, 600 and 900 K it is still rising at one of those limits."]}, "run_times": {"this_property": ["r²SCAN+SOC single point with band energies, 3 runs (10 atoms, 48 k-points): from 6 s (bands at 11 k-points) to 31 s (bands at 138 k-points) on 16 vCPUs (Intel Xeon), summing to 49 s.", "Gaussian-process model of a hybrid's correction to the bands, 3 runs: 1 to 2 s each on 4 vCPUs (AMD EPYC), summing to 5 s.", "HSE06+SOC single point with band energies, 2 runs (10 atoms, 24 k-points, light settings): 2.5 min (bands at 28 k-points) and 4.0 min (bands at 20 k-points) on 16 vCPUs (Intel Xeon).", "BoltzTraP2, band interpolation and Boltzmann transport (10 atoms, 10 bands, 161 irreducible k-points): 4 s on 4 vCPUs (AMD EPYC).", "BoltzTraP2, band interpolation and search for valleys (10 atoms, 10 bands, 161 irreducible k-points): 2 s on 4 vCPUs (AMD EPYC).", "Together these used 1.9 vCPU-hours."]}}